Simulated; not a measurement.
{"formula": "La2RuZn6", "space_group": "C2/m", "property": "Mössbauer parameters", "of": {"nucleus": "99Ru"}, "method": {"name": "r²SCAN", "program": "dft", "known_error": "In our tests its isomer shifts missed 11 measured ones by 0.06 mm/s on average, of a range of 1.9."}, "notes": ["The parameters are for atoms at rest. Velocities are for the γ ray of 89.4 keV. The coupling is eQVzz, for the excited level's tabulated quadrupole moment Q of +231 mb (Stone, IAEA, INDC(NDS)-0833, 2021).", "The isomer shift is against Ru metal, from the density at the nucleus by a straight line that is fitted to the measured shifts of 11 sites. Four of those are complex ions, which we calculated in salts of our own choice. We haven't compared this nucleus's calculated couplings with measured ones."], "caution": "The crystal's structure or ground state is in some doubt; see the notes after the results.", "structure": {"cell": {"a": 10.308, "b": 6.394, "c": 5.361, "beta": 99.26}, "sites": [["La", "4i", 0.3017, 0, 0.17], ["Ru", "2a", 0, 0, 0], ["Zn", "4i", 0.1277, 0, 0.6247], ["Zn", "8j", 0.0758, 0.2995, 0.2984]], "relaxed_in": "r²SCAN", "starting_structure": "a calculated one from the Alexandria database"}, "values": {"sites": {"Ru": {"isomer_shift_mm_per_s": -0.38, "quadrupole_coupling_mm_per_s": 0.43, "Vzz_1e21_V_per_m2": 5.58, "asymmetry": 0.11, "Vzz_axis": "at 58° to its shortest bond (to Zn)"}}}, "ground_state": {"method": "r²SCAN", "program": "dft", "energy_above_hull_meV_per_atom": 84, "magnetic_order": "none"}, "notes_on_the_results": {"notes": ["By Löwdin's projections, Ru's d orbitals hold 7.88 electrons, and dxy + dx²−y² − (dxz + dyz)/2 − dz² is +0.03, with z along the axis of Vzz. These counts move charge from anions to cations, so they compare only between sites with like neighbours, and to about 0.03 electron. A positive imbalance makes Vzz more positive, but uneven p orbitals, which aren't counted, often outweigh it.", "The remaining notes are on the crystal's structure and ground state.", "Started from a learned potential's guess instead, DFT relaxes the crystal into another form, with space group C2/m and 18.62 Å³ per atom, which is 8 meV per atom lower, and which the energy above the hull doesn't count."]}, "run_times": {"this_property": ["r²SCAN single point with electric field gradients, 2 runs (9 atoms): 21 s (1,152 k-points) and 37 s (2,304 k-points) on 16 vCPUs (AMD EPYC).", "r²SCAN single point (9 atoms, 512 k-points): 15 s on 16 vCPUs (AMD EPYC).", "Together these used 19 vCPU-minutes."]}}